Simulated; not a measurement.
{"formula": "Ba2Au5Ga5", "space_group": "Amm2", "property": "Mössbauer parameters", "of": {"nucleus": "197Au"}, "method": {"name": "r²SCAN", "program": "dft", "known_error": "Those of linear gold(I) were 11 to 38% too small, and those of square-planar gold(III) up to 1.9 mm/s off, most of all where the measured one is near zero."}, "notes": ["Spin–orbit coupling is left out, which can move the gradients at and beside Au. In our tests it moved some heavy elements' by next to nothing, and Bi's in Bi₂Se₃ by over half.", "Where the asymmetry is near 1, the signs and Vzz's axis say little.", "The line was fitted to shifts from −1.47 to +2.45 mm/s, so one outside that range may be further off."], "values": {"sites": {"Au1": {"isomer_shift_mm_per_s": null, "quadrupole_splitting_mm_per_s": -1.14, "Vzz_1e21_V_per_m2": -10.3, "asymmetry": 0.51, "Vzz_axis": "along b"}, "Au2": {"isomer_shift_mm_per_s": null, "quadrupole_splitting_mm_per_s": 2.84, "Vzz_1e21_V_per_m2": 23.5, "asymmetry": 0.94, "Vzz_axis": "at 87° to its shortest bond (to Ga)"}, "Au3": {"isomer_shift_mm_per_s": null, "quadrupole_splitting_mm_per_s": -2.52, "Vzz_1e21_V_per_m2": -21.4, "asymmetry": 0.85, "Vzz_axis": "at 34° to its shortest bond (to Ga)"}}}, "structure": {"cell": {"a": 5.666, "b": 10.836, "c": 8.483}, "sites": [["Ba", "2a", 0, 0, 0], ["Ba", "2b", 0.5, 0, 0.345], ["Au", "2a", 0, 0, 0.5971], ["Au", "4d", 0, 0.1901, 0.3678], ["Au", "4e", 0.5, 0.1865, 0.9502], ["Ga", "2b", 0.5, 0, 0.7579], ["Ga", "8f", 0.2497, 0.2014, 0.6586]], "relaxed_in": "r²SCAN", "starting_structure": "a calculated one, made by putting other elements into a structure from the Materials Project or the Crystallography Open Database and relaxing it with the learned potential PET-OMat"}, "ground_state": {"method": "r²SCAN", "program": "dft", "energy_above_hull_meV_per_atom": 2, "magnetic_order": "none"}, "notes_on_the_results": {"notes": ["The parameters are for atoms at rest. Velocities are for the γ ray of 77.3 keV. The splitting has the sign of eQVzz, for the ground level's tabulated quadrupole moment Q of +547 mb (Stone, IAEA, INDC(NDS)-0833, 2021). A site's number counts its element's sites in the structure's order.", "At Au1 the isomer shift comes out as +3.02 mm/s.", "At Au2 the isomer shift comes out as +3.80 mm/s.", "At Au3 the isomer shift comes out as +3.75 mm/s.", "By Löwdin's projections in the DFT code, Au1's d orbitals hold 9.59 electrons, and dxy + dx²−y² − (dxz + dyz)/2 − dz² is +0.09, with z along the axis of Vzz; Au2's d orbitals hold 9.63 electrons, and dxy + dx²−y² − (dxz + dyz)/2 − dz² is −0.09, with z along the axis of Vzz; Au3's d orbitals hold 9.60 electrons, and dxy + dx²−y² − (dxz + dyz)/2 − dz² is +0.09, with z along the axis of Vzz. These counts move charge from anions to cations, so they compare only between sites with like neighbours, and to about 0.03 electron. A positive imbalance makes Vzz more positive, but uneven p orbitals, which aren't counted, often outweigh it.", "The isomer shift is against a source in Pt, from the density at the nucleus by a straight line that is fitted to the measured shifts of 12 sites. It misses those by nearly a fifth of their range, so the shift isn't given as a value."]}, "run_times": {"this_property": ["r²SCAN single point with electric field gradients (12 atoms, 720 k-points): 2.9 min on 4 vCPUs (Intel Xeon).", "r²SCAN single point with electric field gradients on a coarser k-mesh as a check (12 atoms, 360 k-points): 73 s on 4 vCPUs (Intel Xeon).", "r²SCAN single point (12 atoms, 360 k-points): 39 s on 16 vCPUs (AMD EPYC).", "Together these used 27 vCPU-minutes."]}}